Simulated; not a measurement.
{"formula": "CaHgO2", "space_group": "R-3m", "property": "Seebeck coefficient against doping and temperature", "of": {"carriers": "electrons"}, "method": {"name": "Boltzmann equation at a constant relaxation time, on HSE06's bands with spin–orbit coupling, as our own script fitted them to its levels and r²SCAN's", "program": "The DFT code and BoltzTraP2 26.3.1", "known_error": "In our only tests with gaps over 1 eV in r²SCAN, on three oxides and TiCoSb, whose gaps reach 2.2 eV, it fell short of all 14 measured coefficients, typically by a third."}, "notes": ["BoltzTraP2 interpolated the bands from 300 k-points that symmetry leaves distinct, and misses further points near the edges by about 1 meV.", "Each mass is that of one parabolic band with as many electrons and the same conductivity or Seebeck coefficient.", "The values without an axis are for grains of all orientations side by side.", "While one sign of carrier conducts, the coefficient depends on how the relaxation time changes with energy, and not on its length. The second set of values has scattering in proportion to the density of states, which in doped crystals missed measurements by more, nearly always falling short, and sometimes had the wrong sign.", "The highest power factor is sought among the dopings of 10¹⁷ to 10²¹ per cm³ that give the coefficient the carriers' own sign, and leave the Fermi level within 0.5 eV of the gap.", "Doping only moves the Fermi level in the static crystal's bands, which is crude at 10²¹ per cm³. Phonon drag and polarons are left out, and whether the crystal can be so doped or so heated isn't calculated.", "The remaining notes are on the crystal's structure and ground state.", "The gap in r²SCAN is typically 20 to 30% too narrow, by our tests."], "structure": {"cell": {"a": 3.575, "c": 18.699}, "sites": [["Ca", "3a", 0, 0, 0], ["Hg", "3b", 0, 0, 0.5], ["O", "6c", 0, 0, 0.3949]], "relaxed_in": "r²SCAN", "starting_structure": "a calculated one from the Materials Project"}, "values": {"net_doping_per_cm3": [1e+18, 1e+19, 1e+20, 1e+21], "seebeck_coefficient_microvolt_per_K": {"300 K": [-599, -402, -210, -65], "600 K": [-686, -488, -292, -117], "900 K": [-736, -538, -341, -155]}, "seebeck_coefficient_with_scattering_by_density_of_states_microvolt_per_K": {"300 K": [-554, -357, -170, -36], "600 K": [-638, -440, -246, -80], "900 K": [-688, -490, -293, -114]}, "seebeck_coefficient_by_axis_microvolt_per_K": {"a": {"300 K": [-599, -402, -210, -66], "600 K": [-686, -488, -292, -117], "900 K": [-735, -537, -340, -154]}, "c": {"300 K": [-602, -404, -210, -52], "600 K": [-682, -484, -288, -119], "900 K": [-745, -547, -351, -177]}}, "conductivity_over_relaxation_time_1e18_per_ohm_m_s": {"300 K": [0.041, 0.41, 4.0, 35], "600 K": [0.037, 0.37, 3.7, 34], "900 K": [0.034, 0.34, 3.4, 31]}, "conductivity_over_relaxation_time_by_axis_1e18_per_ohm_m_s": {"a": {"300 K": [0.057, 0.56, 5.6, 49], "600 K": [0.052, 0.52, 5.1, 47], "900 K": [0.048, 0.48, 4.7, 44]}, "c": {"300 K": [0.0092, 0.092, 0.92, 7.5], "600 K": [0.0084, 0.083, 0.82, 7.1], "900 K": [0.0077, 0.077, 0.76, 7.1]}}, "fermi_level_above_the_conduction_band_bottom_eV": {"300 K": [-0.12, -0.06, 0.01, 0.15], "600 K": [-0.29, -0.17, -0.04, 0.13], "900 K": [-0.48, -0.31, -0.12, 0.1]}, "conductivity_mass_in_electron_masses": {"300 K": [0.69, 0.69, 0.7, 0.8], "600 K": [0.75, 0.75, 0.76, 0.84], "900 K": [0.82, 0.82, 0.83, 0.9]}, "seebeck_mass_in_electron_masses": {"300 K": [2.3, 2.3, 2.3, 2.2], "600 K": [2.2, 2.2, 2.2, 2.2], "900 K": [2.2, 2.2, 2.2, 2.1]}, "highest_power_factor_over_relaxation_time_1e10_W_per_m_K2_s": {"300 K": 20, "600 K": 48, "900 K": 76}, "doping_at_that_power_factor_per_cm3": {"300 K": 2e+20, "600 K": 6e+20, "900 K": 9e+20}, "seebeck_coefficient_at_that_power_factor_microvolt_per_K": {"300 K": -144, "600 K": -151, "900 K": -161}, "gap_of_these_bands_eV": 3.74}, "ground_state": {"method": "r²SCAN", "program": "dft", "energy_above_hull_meV_per_atom": 0, "magnetic_order": "none"}, "notes_on_the_results": {"notes": ["The bands are r²SCAN's, corrected by a fit to HSE06's own levels at 60 k-points. Near the edges the fit misses a point that is left out of it by about 1 meV, on average.", "The bands have a gap of 3.74 eV, against a gap of 2.80 eV in r²SCAN with spin–orbit coupling.", "Within 0.3 eV of their bottom, the conduction bands have minima at the zone-boundary point k = (0.5, 0, 0.5) (3 valleys) and at Γ (one valley, 0.22 eV higher). Here k is in the reciprocal axes of the conventional cell. Valleys with a barrier of under 15 meV between them count as one."]}, "run_times": {"this_property": ["r²SCAN+SOC single point with band energies, 5 runs (4 atoms, 196 k-points): from 8 s (bands at 12 k-points) to 22 s (bands at 98 k-points) on 4 vCPUs, summing to 65 s.", "r²SCAN+SOC single point with band energies (4 atoms, 196 k-points, bands at 155 k-points): 9 s on 16 vCPUs (AMD EPYC).", "Gaussian-process model of a hybrid's correction to the bands, 3 runs: 1 to 2 s each on 4 vCPUs (AMD EPYC), summing to 5 s.", "HSE06+SOC single point with band energies, 2 runs (4 atoms, 81 k-points, light settings): 27 s (bands at 28 k-points) and 27 s (bands at 20 k-points) on 16 vCPUs (AMD EPYC).", "BoltzTraP2, band interpolation and Boltzmann transport (4 atoms, 5 bands, 300 irreducible k-points): 7 s on 4 vCPUs (AMD EPYC).", "BoltzTraP2, band interpolation and search for valleys (4 atoms, 5 bands, 300 irreducible k-points): 5 s on 4 vCPUs (AMD EPYC).", "Together these used 22 vCPU-minutes."]}}